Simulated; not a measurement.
{"formula": "Sn3TeSe2", "space_group": "Immm", "property": "optical response and colour of a metal", "method": {"name": "r²SCAN+rVV10", "program": "dft", "known_error": "In our tests on 21 metals, its reflectance near 633 nm missed the measured one by 4 percentage points in the median, but by 19 to 28 in copper, TiN and AuAl₂, and in an earlier test by 38 in VN."}, "notes": ["The spectrum is that of independent particles, without local fields or spin–orbit coupling. The free electrons' damping isn't calculated, but taken as 0.1 eV. The transitions between bands are smeared by 0.1 eV, and their lifetimes, which would smooth peaks and dips, are left out.", "A reflectance is a flat surface's at normal incidence, and the colour is that of its mirror reflection in daylight. They and ε are means over polarisations. The film is free-standing and has that mean ε, and the sunlight is AM1.5G. The sphere is far smaller than the wavelength, and a value for a range is a mean over photon energy.", "The remaining notes are on the crystal's structure and ground state.", "The ground state's two gaps alone don't show whether spin–orbit coupling has inverted the bands."], "caution": "Some of these results are doubtful; see the notes after them.", "values": {"unscreened_plasma_energy_of_free_electrons_eV": null, "polarisation_of_plasmon_and_onset": "none, as they are those of the mean ε", "lowest_plasmon_eV": null, "interband_onset_eV": null, "reflectance_percent": {"450 nm": 67, "550 nm": 70, "633 nm": 64, "650 nm": 64}, "permittivity_at_633_nm": {"ε1": 6.3, "ε2": 47}, "interband_ε2": {"0.5 eV": 17, "0.75 eV": 18, "1 eV": 31, "1.25 eV": 38, "1.5 eV": 45, "2 eV": 47, "3 eV": 17, "5 eV": 3.3}, "colour_CIELAB": {"L*": 86, "a*": -3, "b*": 1, "C*": 3}, "sunlight_absorbed_by_an_opaque_piece_percent": 37, "daylight_through_a_10_nm_film_percent": 9, "width_of_hyperbolic_range_eV": 0.0, "absorption_of_a_small_sphere_in_water_um2_per_um3": {"400 to 700 nm": 8.7, "700 to 1350 nm": 2.0}, "mean_interband_ε2_from_800_to_2500_nm": 30}, "structure": {"cell": {"a": 4.314, "b": 6.13, "c": 12.916}, "sites": [["Sn", "2a", 0, 0, 0], ["Sn", "4i", 0, 0, 0.3234], ["Te", "2d", 0.5, 0, 0.5], ["Se", "4j", 0.5, 0, 0.1628]], "relaxed_in": "r²SCAN+rVV10", "starting_structure": "a calculated one from the Alexandria database"}, "ground_state": {"method": "r²SCAN+rVV10", "program": "dft", "energy_above_hull_meV_per_atom": 46, "magnetic_order": "none"}, "notes_on_the_results": {"notes": ["In this method it is a semimetal, whose few free carriers depend on how the Fermi level is smeared. Their plasma energy comes out about 0.5 eV (0.5 along a, 0.5 along b and 0.6 along c), which is too rough to count as a value, and the plasmon gets none either.", "Up to 8 eV, the mean ε₂ of the transitions between bands has a local peak of 48 at 1.7 eV. It is already over 1 at 0.3 eV, the lowest energy that is looked at, so no onset is given.", "At 633 nm, depending on the polarisation, it reflects 65% along a, 61% along b and 67% along c, a contrast of 6 points.", "The absorption of a small sphere of it in water has no strong, clear peak between 0.5 and 5 eV, but rises to 156 μm² per μm³ by 5 eV. The sphere's plasmon needs ε₁ near −3.5 and a small ε₂.", "From 2.04 eV to 2.17 eV, ε₁ is negative for one polarisation and positive for another. But to count as hyperbolic it has to be larger in size than ε₂ in both, and no such range is 0.05 eV wide. Within that stretch it comes nearest at 2.10 eV, where ε is −1.0 + 50i along a, 4.7 + 39i along b and −6.2 + 52i along c.", "The remaining notes are on the crystal's structure and ground state.", "Another structure of this formula, one from OQMD in space group P-3m1, lies 13 meV per atom below the crystal.", "The ground state's bands, in r²SCAN+rVV10, touch or overlap only slightly, and that functional can close a real gap."]}, "run_times": {"this_property": ["r²SCAN+rVV10 single point with independent-particle optics (6 atoms, 192 k-points, 96-point k-mesh for the optics, 92 bands, k·p interpolation between the k-points): 1.8 min on 4 vCPUs (Intel Xeon)."]}}